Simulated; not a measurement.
{"formula": "YPdSi2", "space_group": "Cmcm", "property": "plasma frequency and Fermi velocity", "method": {"name": "r²SCAN", "program": "The DFT code and BoltzTraP2 26.3.1", "known_error": "In our tests on 28 metals, its plasma frequencies missed the measured ones by 13% in the median and were mostly too high, most of all in the magnets Fe and FeSn, at 1.7 and 2.6 times the measured."}, "notes": ["BoltzTraP2 interpolated the bands from 265 irreducible k-points. The sums over the Fermi surface are at 300 K, without spin–orbit coupling. The plasma frequency is Drude's, unscreened. All electrons are taken to have one mean free path λ, which isn't calculated. Correlations that make electrons heavier are left out."], "caution": "The crystal's structure or ground state is in some doubt; see the notes after the results.", "values": {"plasma_frequency_eV": 4.67, "rms_fermi_velocity_1e5_m_per_s": 6.86, "resistivity_times_mean_free_path_1e-16_ohm_m2": 16.8, "lowest_plasma_frequency_eV": 3.76, "highest_plasma_frequency_eV": 5.28, "resistivity_times_mean_free_path_along_best_axis_1e-16_ohm_m2": 13.2, "resistivity_times_mean_free_path_along_worst_axis_1e-16_ohm_m2": 24.2}, "structure": {"cell": {"a": 4.057, "b": 17.359, "c": 4.068}, "sites": [["Y", "4c", 0, 0.0999, 0.25], ["Pd", "4c", 0, 0.3272, 0.25], ["Si", "4c", 0, 0.4645, 0.25], ["Si", "4c", 0, 0.7496, 0.25]], "relaxed_in": "r²SCAN", "starting_structure": "a calculated one from the Alexandria database"}, "ground_state": {"method": "r²SCAN", "program": "dft", "energy_above_hull_meV_per_atom": 41, "magnetic_order": "none"}, "notes_on_the_results": {"notes": ["The plasma frequency is 5.28 eV along a, 4.85 along c and 3.76 along b, with a root mean square of 4.67. On their own k-mesh, these sums have 0.32 states per eV and atom at the Fermi level.", "The resistivity times λ is 13.2 × 10⁻¹⁶ Ω m² along a, 16.2 along c and 24.2 along b, with a harmonic mean of 16.8.", "The remaining notes are on the crystal's structure and ground state.", "The crystal lies 41 meV per atom above another structure of this formula, one built by analogy with a form of LiCeSi₂, in space group Pnma."]}, "run_times": {"this_property": ["r²SCAN single point with band energies (8 atoms, 320 k-points, bands at 112 k-points): 12 s on 4 vCPUs (AMD EPYC).", "r²SCAN single point with band energies, 2 runs (8 atoms, 320 k-points): 10 s (bands at 320 k-points) and 14 s (bands at 265 k-points) on 16 vCPUs (Intel Xeon).", "BoltzTraP2, band interpolation and Boltzmann transport, 2 runs (8 atoms, 5 bands): 5 s (112 irreducible k-points) and 6 s (265 irreducible k-points) on 4 vCPUs (AMD EPYC).", "Together these used 7.9 vCPU-minutes."]}}